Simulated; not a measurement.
{"series": "The ions of TaCl₃₋ₙ(NMe2)ₙ, in the gas", "what_changes": "the number of Cl ligands that NMe2 replaces, n", "about": "These values are gathered from the members' own records, and the series may have further members that aren't given here. A pair of members is compared in the methods that have both. The methods disagree on it if two put it in opposite orders, each by more than any stated margin, and it's otherwise too close to tell if one is within that margin. Signs are counted likewise. A percentage is null where the mean size is within the margin. Agreement between methods doesn't show that they're right.", "quantities": [{"quantity": "the vertical ionisation energy, in eV", "methods_and_checks": ["Single points in PySCF, in a triple-zeta basis with diffuse functions (quadruple zeta for CCSD(T)), on ωB97X-D3(BJ) structures, with a shared spin–orbit shift and, unless the value is vertical, zero-point energy. A member may never have been made. The check that follows covers only the members that are marked as within it. On 24 measured vertical ionisation energies of transition metals' compounds (d⁰ and d¹⁰ halides and oxides, metallocenes and two carbonyls), ωB97M-V is off by a mean of 0.22 eV (2.3%), which passes the limit of 5% that was set beforehand, as do its trends."], "members": [{"member": "TaCl3", "note": "The methods disagree on the spin of TaCl3: the triplet is lower in PBE0-D3(BJ), by up to 0.03 eV. The relaxed TaCl3 is taken as the singlet in every method. In ωB97M-V, TaCl3 is a mixture of spins (⟨S²⟩ is 0.43, against 0.00 for a pure singlet), and no energy is corrected for that.", "ωB97M-V": 7.82, "PBE0-D3(BJ)": 7.65, "r²SCAN-D4": 7.6, "B2GP-PLYP-D3(BJ)": 7.61, "CCSD(T)": 7.68}, {"member": "TaCl2(NMe2)", "note": "The methods disagree on the spin of TaCl2(NMe2): the triplet is lower in PBE0-D3(BJ), by up to 0.02 eV. The relaxed TaCl2(NMe2) is taken as the singlet in every method. In ωB97M-V, TaCl2(NMe2) is a mixture of spins (⟨S²⟩ is 0.37, against 0.00 for a pure singlet), and no energy is corrected for that.", "ωB97M-V": 6.66, "PBE0-D3(BJ)": 6.48, "r²SCAN-D4": 6.44, "B2GP-PLYP-D3(BJ)": 6.45, "CCSD(T)": 6.54}, {"member": "Ta(NMe2)3", "ωB97M-V": 5.08, "PBE0-D3(BJ)": 4.87, "r²SCAN-D4": 4.8, "B2GP-PLYP-D3(BJ)": 4.96}], "agreement": {"margin": 0.05, "all methods": {"on_each_member's_sign": {"agree": 3, "disagree": 0}, "on_each_pair's_order": {"agree": 3, "disagree": 0}}, "PBE0-D3(BJ) against ωB97M-V": {"on_each_member's_sign": {"agree": 3, "disagree": 0}, "on_each_pair's_order": {"agree": 3, "disagree": 0}, "mean_difference": -0.187, "mean_absolute_difference_as_percent_of_the_mean_size": 2.9, "mean_absolute_difference_in_changes_between_members_as_percent_of_their_mean_size": 1.5}, "r²SCAN-D4 against ωB97M-V": {"on_each_member's_sign": {"agree": 3, "disagree": 0}, "on_each_pair's_order": {"agree": 3, "disagree": 0}, "mean_difference": -0.24, "mean_absolute_difference_as_percent_of_the_mean_size": 3.7, "mean_absolute_difference_in_changes_between_members_as_percent_of_their_mean_size": 2.2}, "B2GP-PLYP-D3(BJ) against ωB97M-V": {"on_each_member's_sign": {"agree": 3, "disagree": 0}, "on_each_pair's_order": {"agree": 3, "disagree": 0}, "mean_difference": -0.18, "mean_absolute_difference_as_percent_of_the_mean_size": 2.8, "mean_absolute_difference_in_changes_between_members_as_percent_of_their_mean_size": 3.3}, "CCSD(T) against ωB97M-V": {"on_each_member's_sign": {"agree": 2, "disagree": 0}, "on_each_pair's_order": {"agree": 1, "disagree": 0}, "mean_difference": -0.13, "mean_absolute_difference_as_percent_of_the_mean_size": 1.8, "mean_absolute_difference_in_changes_between_members_as_percent_of_their_mean_size": 1.7}}}, {"quantity": "the adiabatic ionisation energy, in eV", "methods_and_checks": ["Single points in PySCF, in a triple-zeta basis with diffuse functions (quadruple zeta for CCSD(T)), on ωB97X-D3(BJ) structures, with a shared spin–orbit shift and, unless the value is vertical, zero-point energy. A member may never have been made. Each ion has the lowest form that any start reached. Other isomers weren't searched for, and may lie lower. The check that follows covers only the members that are marked as within it. On 23 measured adiabatic ionisation energies of transition metals' compounds (small oxides, carbonyls, Cp compounds and three monofluorides), ωB97M-V is off by a mean of 0.22 eV (2.9%), which passes the limit of 5% that was set beforehand, as do its trends."], "members": [{"member": "TaCl3", "note": "The methods disagree on the spin of TaCl3: the triplet is lower in PBE0-D3(BJ), by up to 0.03 eV. The relaxed TaCl3 is taken as the singlet in every method. In ωB97M-V, TaCl3 is a mixture of spins (⟨S²⟩ is 0.43, against 0.00 for a pure singlet), and no energy is corrected for that.", "ωB97M-V": 7.69, "PBE0-D3(BJ)": 7.52, "r²SCAN-D4": 7.49, "B2GP-PLYP-D3(BJ)": 7.5, "CCSD(T)": 7.59}, {"member": "TaCl2(NMe2)", "note": "The methods disagree on the spin of TaCl2(NMe2): the triplet is lower in PBE0-D3(BJ), by up to 0.02 eV. The relaxed TaCl2(NMe2) is taken as the singlet in every method. In ωB97M-V, TaCl2(NMe2) is a mixture of spins (⟨S²⟩ is 0.37, against 0.00 for a pure singlet), and no energy is corrected for that.", "ωB97M-V": 6.56, "PBE0-D3(BJ)": 6.39, "r²SCAN-D4": 6.36, "B2GP-PLYP-D3(BJ)": 6.36, "CCSD(T)": 6.48}, {"member": "Ta(NMe2)3", "ωB97M-V": 4.99, "PBE0-D3(BJ)": 4.81, "r²SCAN-D4": 4.74, "B2GP-PLYP-D3(BJ)": 4.88}], "agreement": {"margin": 0.05, "all methods": {"on_each_member's_sign": {"agree": 3, "disagree": 0}, "on_each_pair's_order": {"agree": 3, "disagree": 0}}, "PBE0-D3(BJ) against ωB97M-V": {"on_each_member's_sign": {"agree": 3, "disagree": 0}, "on_each_pair's_order": {"agree": 3, "disagree": 0}, "mean_difference": -0.173, "mean_absolute_difference_as_percent_of_the_mean_size": 2.7, "mean_absolute_difference_in_changes_between_members_as_percent_of_their_mean_size": 0.4}, "r²SCAN-D4 against ωB97M-V": {"on_each_member's_sign": {"agree": 3, "disagree": 0}, "on_each_pair's_order": {"agree": 3, "disagree": 0}, "mean_difference": -0.217, "mean_absolute_difference_as_percent_of_the_mean_size": 3.4, "mean_absolute_difference_in_changes_between_members_as_percent_of_their_mean_size": 1.9}, "B2GP-PLYP-D3(BJ) against ωB97M-V": {"on_each_member's_sign": {"agree": 3, "disagree": 0}, "on_each_pair's_order": {"agree": 3, "disagree": 0}, "mean_difference": -0.167, "mean_absolute_difference_as_percent_of_the_mean_size": 2.6, "mean_absolute_difference_in_changes_between_members_as_percent_of_their_mean_size": 3.3}, "CCSD(T) against ωB97M-V": {"on_each_member's_sign": {"agree": 2, "disagree": 0}, "on_each_pair's_order": {"agree": 1, "disagree": 0}, "mean_difference": -0.09, "mean_absolute_difference_as_percent_of_the_mean_size": 1.3, "mean_absolute_difference_in_changes_between_members_as_percent_of_their_mean_size": 1.8}}}, {"quantity": "the adiabatic electron affinity, in eV", "methods_and_checks": ["Single points in PySCF, in a triple-zeta basis with diffuse functions (quadruple zeta for CCSD(T)), on ωB97X-D3(BJ) structures, with a shared spin–orbit shift and, unless the value is vertical, zero-point energy. A member may never have been made. Each ion has the lowest form that any start reached. Other isomers weren't searched for, and may lie lower. The check that follows covers only the members that are marked as within it. On 36 measured adiabatic electron affinities of transition metals' compounds (mostly oxides and carbonyls, with only two halides), ωB97M-V is off by a mean of 0.20 eV (9.8%), which passes the limit of 12% that was set beforehand, as do its trends."], "members": [{"member": "TaCl3", "note": "The methods disagree on the spin of TaCl3: the triplet is lower in PBE0-D3(BJ), by up to 0.03 eV. The relaxed TaCl3 is taken as the singlet in every method. In ωB97M-V, TaCl3 is a mixture of spins (⟨S²⟩ is 0.43, against 0.00 for a pure singlet), and no energy is corrected for that. Its own record has more doubts.", "ωB97M-V": 1.27, "PBE0-D3(BJ)": 1.42, "r²SCAN-D4": 1.28, "B2GP-PLYP-D3(BJ)": 1.24, "CCSD(T)": 1.3}, {"member": "TaCl2(NMe2)", "note": "The methods disagree on the spin of TaCl2(NMe2): the triplet is lower in PBE0-D3(BJ), by up to 0.02 eV. The relaxed TaCl2(NMe2) is taken as the singlet in every method. The methods disagree on the spin of TaCl2(NMe2)⁻: the quartet is lower in PBE0-D3(BJ) and r²SCAN-D4, by up to 0.09 eV. The relaxed TaCl2(NMe2)⁻ is taken as the doublet in every method. Its own record has more doubts.", "ωB97M-V": 0.83, "PBE0-D3(BJ)": 0.81, "r²SCAN-D4": 0.76, "B2GP-PLYP-D3(BJ)": 0.87, "CCSD(T)": 0.95}, {"member": "Ta(NMe2)3", "note": "In ωB97M-V the anion lies above the neutral and a free electron, so it's at best metastable. In the reference determinant of B2GP-PLYP-D3(BJ), Ta(NMe2)3⁻ is a mixture of spins (⟨S²⟩ is 1.46, against 0.75 for a pure doublet), which makes B2GP-PLYP-D3(BJ) less sure. In B2GP-PLYP-D3(BJ), Ta(NMe2)3⁻ slid away from the electronic state that it started in.", "ωB97M-V": -0.15, "PBE0-D3(BJ)": -0.05, "r²SCAN-D4": -0.02, "B2GP-PLYP-D3(BJ)": -0.43}], "agreement": {"margin": 0.05, "all methods": {"on_each_member's_sign": {"agree": 2, "disagree": 0, "too_close_to_tell": 1}, "on_each_pair's_order": {"agree": 3, "disagree": 0}}, "PBE0-D3(BJ) against ωB97M-V": {"on_each_member's_sign": {"agree": 2, "disagree": 0, "too_close_to_tell": 1}, "on_each_pair's_order": {"agree": 3, "disagree": 0}, "mean_difference": 0.0767, "mean_absolute_difference_as_percent_of_the_mean_size": 12.0, "mean_absolute_difference_in_changes_between_members_as_percent_of_their_mean_size": 12.0}, "r²SCAN-D4 against ωB97M-V": {"on_each_member's_sign": {"agree": 2, "disagree": 0, "too_close_to_tell": 1}, "on_each_pair's_order": {"agree": 3, "disagree": 0}, "mean_difference": 0.0233, "mean_absolute_difference_as_percent_of_the_mean_size": 9.3, "mean_absolute_difference_in_changes_between_members_as_percent_of_their_mean_size": 14.1}, "B2GP-PLYP-D3(BJ) against ωB97M-V": {"on_each_member's_sign": {"agree": 3, "disagree": 0}, "on_each_pair's_order": {"agree": 3, "disagree": 0}, "mean_difference": -0.09, "mean_absolute_difference_as_percent_of_the_mean_size": 15.6, "mean_absolute_difference_in_changes_between_members_as_percent_of_their_mean_size": 22.5}, "CCSD(T) against ωB97M-V": {"on_each_member's_sign": {"agree": 2, "disagree": 0}, "on_each_pair's_order": {"agree": 1, "disagree": 0}, "mean_difference": 0.075, "mean_absolute_difference_as_percent_of_the_mean_size": 7.1, "mean_absolute_difference_in_changes_between_members_as_percent_of_their_mean_size": 20.5}}}, {"quantity": "the peak of the total cross section for ionisation by electrons, in Å²", "methods_and_checks": ["The binary-encounter-Bethe (BEB) model, on PySCF's Hartree–Fock orbitals with its threshold moved to DFT's ionisation energy, or on G₀W₀'s levels from ωB97X-D3(BJ). Both have core potentials beyond Ne. On 1 measured peak cross section of a transition metal's compound, BEB on Hartree–Fock's levels is off by 0.30 Å² (2.0%), but that is too few to judge."], "members": [{"member": "TaCl3", "note": "The methods disagree on the spin of TaCl3: the triplet is lower in PBE0-D3(BJ), by up to 0.03 eV. The relaxed TaCl3 is taken as the singlet in every method. In ωB97M-V, TaCl3 is a mixture of spins (⟨S²⟩ is 0.43, against 0.00 for a pure singlet), and no energy is corrected for that.", "BEB on Hartree–Fock's levels": 13.6, "BEB on G₀W₀'s levels": 15.2}, {"member": "TaCl2(NMe2)", "note": "The methods disagree on the spin of TaCl2(NMe2): the triplet is lower in PBE0-D3(BJ), by up to 0.02 eV. The relaxed TaCl2(NMe2) is taken as the singlet in every method. In ωB97M-V, TaCl2(NMe2) is a mixture of spins (⟨S²⟩ is 0.37, against 0.00 for a pure singlet), and no energy is corrected for that.", "BEB on Hartree–Fock's levels": 18.7, "BEB on G₀W₀'s levels": 21.0}, {"member": "Ta(NMe2)3", "BEB on Hartree–Fock's levels": 29.7, "BEB on G₀W₀'s levels": 34.1}], "agreement": {"BEB on G₀W₀'s levels against BEB on Hartree–Fock's levels": {"on_each_member's_sign": {"agree": 3, "disagree": 0}, "on_each_pair's_order": {"agree": 3, "disagree": 0}, "mean_difference": 2.77, "mean_absolute_difference_as_percent_of_the_mean_size": 13.4, "mean_absolute_difference_in_changes_between_members_as_percent_of_their_mean_size": 17.4}}}, {"quantity": "the mean static electronic polarisability, in Å³", "methods_and_checks": ["ωB97M-V without its VV10 term, in PySCF, with all electrons in x2c-TZVPPall and diffuse functions. The polarisability is the electronic part alone, from the dipole in small static fields. The check that follows covers only the members that are marked as within it. On 16 measured polarisabilities (of hydrides, halides, three metallocenes and OsO4), ωB97M-V is off by a mean of 0.31 Å³ (3.6%), which passes the limit of 6% that was set beforehand, as do its trends."], "members": [{"member": "TaCl3", "note": "The methods disagree on the spin of TaCl3: the triplet is lower in PBE0-D3(BJ), by up to 0.03 eV. The relaxed TaCl3 is taken as the singlet in every method. In ωB97M-V, TaCl3 is a mixture of spins (⟨S²⟩ is 0.43, against 0.00 for a pure singlet), and no energy is corrected for that.", "ωB97M-V": 13.2}, {"member": "TaCl2(NMe2)", "note": "The methods disagree on the spin of TaCl2(NMe2): the triplet is lower in PBE0-D3(BJ), by up to 0.02 eV. The relaxed TaCl2(NMe2) is taken as the singlet in every method. In ωB97M-V, TaCl2(NMe2) is a mixture of spins (⟨S²⟩ is 0.37, against 0.00 for a pure singlet), and no energy is corrected for that.", "ωB97M-V": 16.8}, {"member": "Ta(NMe2)3", "ωB97M-V": 25.3}]}]}